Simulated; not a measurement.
{"formula": "AgCuZrTe3", "space_group": "C2/m", "property": "orbital make-up of the electronic states", "method": {"name": "r²SCAN+rVV10, with Löwdin's projections of the states", "program": "our DFT code", "known_error": "In our tests on 61 crystals, our DFT code and VASP agreed within 0.05 eV on a centre and 1 point on a share nine times in ten, but another choice of orbitals often changes a share by 10 to 60% of itself, and typically moves a centre by 0.1 eV, or by 0.3 for an early metal's d and 0.7 for a metal's p."}, "notes": ["Our DFT code projects the states on free atoms' orbitals, made orthogonal by Löwdin's method, and our own script averages over energy, so counts and shares are approximate.", "A shell's centre is the mean energy of the middle 80% of its filled states, over all its element's atoms, and its marks are the means around their 10% and 90% points. Its count includes its share of the bonds, so a formally empty shell has one too.", "Energies are from the valence-band top, and states are counted down to −12 eV, or −17 for Zr 4d, Te 5s and Te 5p. A shell may have gaps between its marks, so its centre is a mean and needn't be a level. Weight in a distant band can pull a mark far out, and the centre too.", "The shares of the highest filled and the lowest empty state are means over any states that are degenerate with them. Those within 0.3 eV can differ, since a flatter band nearby can outweigh that state.", "The rest of the states lies in shells that aren't named, such as most elements' outer s, or in no orbital, as between the atoms. Most metals' empty p shells aren't projected on, so their neighbours' counts and shares take in part of that weight.", "These states are calculated without spin–orbit coupling, which would split Te 5p.", "The remaining notes are on the crystal's structure and ground state.", "r²SCAN+rVV10 puts Cu's and Ag's filled d levels too high, so such a compound's gap is typically 0.6 to 1.1 eV too narrow, and can close.", "With spin–orbit coupling a gap in r²SCAN+rVV10 is usually too narrow, so it needn't be nearer the real one than the gap without."], "structure": {"cell": {"a": 20.537, "b": 4.095, "c": 7.612, "beta": 95.57}, "sites": [["Ag", "4i", 0.2038, 0, 0.4486], ["Cu", "4i", 0.4562, 0, 0.8586], ["Zr", "4i", 0.1453, 0, 0.0577], ["Te", "4i", 0.0716, 0, 0.3452], ["Te", "4i", 0.2542, 0, 0.7998], ["Te", "4i", 0.4149, 0, 0.1685]], "relaxed_in": "r²SCAN+rVV10", "starting_structure": "a calculated one, made by putting other elements into a structure from the Materials Project or the Crystallography Open Database and relaxing it with the learned potential PET-OMat"}, "values": {"filled_shells": {"Ag 4d": {"electrons_per_atom": 9.9, "centre_eV": -4.71, "lower_mark_eV": -5.6, "upper_mark_eV": -3.1}, "Cu 3d": {"electrons_per_atom": 9.8, "centre_eV": -2.83, "lower_mark_eV": -3.8, "upper_mark_eV": -1.5}, "Zr 4d": {"electrons_per_atom": 2.9, "centre_eV": -2.76, "lower_mark_eV": null, "upper_mark_eV": -1.0}, "Te 5s": {"electrons_per_atom": 1.8, "centre_eV": -11.47, "lower_mark_eV": -12.1, "upper_mark_eV": -8.0}, "Te 5p": {"electrons_per_atom": 4.5, "centre_eV": -2.97, "lower_mark_eV": -5.2, "upper_mark_eV": -1.0}}, "shares_within_0.3_eV_of_the_valence_band_top_percent": {"Te 5p": 69, "Zr 4d": 15, "Cu 3d": 9, "Ag 4d": 4, "Te 5s": 1, "the rest": 3}, "shares_within_0.3_eV_of_the_conduction_band_bottom_percent": {"Zr 4d": 72, "Te 5p": 14, "Cu 3d": 2, "Ag 4d": 1, "Te 5s": 1, "the rest": 10}, "shares_of_the_highest_filled_state_percent": {"Te 5p": 69, "Zr 4d": 20, "Cu 3d": 6, "Ag 4d": 4, "the rest": 2}, "shares_of_the_lowest_empty_state_percent": {"Zr 4d": 76, "Te 5p": 12, "Te 5s": 1, "Cu 3d": 1, "Ag 4d": 1, "the rest": 9}}, "ground_state": {"method": "r²SCAN+rVV10", "program": "our DFT code", "energy_above_hull_meV_per_atom": 0, "magnetic_order": "none"}, "notes_on_the_results": {"notes": ["Part of Zr 4d lies far down, among the s bands, which pull its lower mark down to −7.4 eV, so that isn't given as a value."]}, "run_times": {"this_property": ["Our DFT code, r²SCAN+rVV10 single point with density of states (12 atoms, 196 k-points, 1,568-point k-mesh for the density of states): 96 s on 16 vCPUs (AMD EPYC)."]}}